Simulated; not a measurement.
{"formula": "BaSr2MnS4", "space_group": "Cmcm", "property": "band gap and magnetic moments under pressure", "method": {"name": "r²SCAN+rVV10, from cells of slightly less and more volume with the shape and atoms relaxed, at 0 K", "program": "dft", "known_error": "In our tests of r²SCAN on nine mostly stiff crystals without moments, the gap's dE/d ln V was on average 1.0 eV from the measured one and its dE/dP 7 meV per GPa, though a soft crystal's error per GPa can be many times that, and those tests say nothing of a magnet's slopes."}, "notes": ["The remaining notes are on the crystal's structure and ground state.", "Without a U, the gap in r²SCAN+rVV10 of a compound with moments on an open d shell can be several times too narrow.", "r²SCAN+rVV10 can choose the wrong magnetic order, or give one to a crystal that really has none."], "structure": {"cell": {"a": 4.191, "b": 14.064, "c": 14.505}, "sites": [["Ba", "4c", 0, 0.1114, 0.25], ["Sr", "8f", 0, 0.3685, 0.0507], ["Mn", "4c", 0, 0.8414, 0.25], ["S", "4a", 0, 0, 0], ["S", "4c", 0, 0.4329, 0.25], ["S", "8f", 0, 0.2675, 0.6258]], "relaxed_in": "r²SCAN+rVV10", "starting_structure": "a calculated one from the Alexandria database"}, "values": {"gap_slope_with_pressure_meV_per_GPa": -56.1, "gap_slope_with_log_volume_eV": 2.8, "least_direct_gap_slope_with_log_volume_eV": 2.8, "log_moment_slope_with_log_volume": 0.09, "hydrostatic_bulk_modulus_GPa": 50.0}, "ground_state": {"method": "r²SCAN+rVV10", "program": "dft", "energy_above_hull_meV_per_atom": 41, "band_gap_eV": 2.1, "magnetic_order": "antiferromagnetic"}, "notes_on_the_results": {"notes": ["With 2% less and more volume (steps of 0.02 in ln V), and the shape and atoms relaxed, in the same magnetic order, the pressure changes by +1.04 and −0.96 GPa, which is a bulk modulus of 50.0 GPa. Each 1% of volume changes a by 0.29%, b by 0.33% and c by 0.39%.", "The r²SCAN+rVV10 gap changes by −57 meV when squeezed and by +55 meV when stretched, so dE/d ln V is 2.80 eV and dE/dP is −56.1 meV per GPa.", "The gap stays direct, so the least direct gap has nearly the same slope.", "The integral of the spin density's size, which is 0.61 μB per atom, changes by −0.18% when squeezed and by +0.17% when stretched, so d ln m/d ln V is 0.09."]}, "run_times": {"this_property": ["r²SCAN+rVV10 relaxation in a fixed cell, 7 runs (32 atoms, 48 k-points, spin-polarised): from 61 s (3 steps) to 2.8 min (4 steps) on 16 vCPUs (Intel Xeon), summing to 12 min.", "r²SCAN+rVV10 single point with band energies, 3 runs (32 atoms, 48 k-points, spin-polarised): from 84 s (bands at 24 k-points) to 2.8 min (bands at 48 k-points) on 16 vCPUs (Intel Xeon), summing to 6.0 min.", "Together these used 4.7 vCPU-hours."]}}